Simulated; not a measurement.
{"formula": "C9H6N12S4Zn4", "space_group": "R3m", "property": "lattice thermal conductivity", "of": {"temperature_K": 600}, "method": {"name": "the phonons' Boltzmann equation with three-phonon, four-phonon and isotope scattering, and wave-like tunnelling between branches, on forces from r²SCAN+rVV10", "program": "The DFT code, phono3py 4.13 and FourPhonon 1.3, with our own scripts for the force constants", "known_error": "In our tests near 300 K, some in PBEsol, crystals that were too anharmonic for this method or had imaginary modes came out at 0.3 to 4 times the measured value."}, "notes": ["An element's sites are numbered in the order in which the structure lists them.", "Wavevectors q are in the reciprocal axes of the conventional cell.", "The remaining notes are on the crystal's structure and ground state.", "The gap in r²SCAN+rVV10 is typically 20 to 30% too narrow, by our tests."], "caution": "Some of these results are doubtful; see the notes after them.", "structure": {"cell": {"a": 13.964, "c": 8.089}, "sites": [["Zn", "3a", 0, 0, 0], ["Zn", "9b", 0.0812, 0.9188, 0.4363], ["C", "9b", 0.1228, 0.8772, 0.8883], ["C", "18c", 0.1113, 0.3744, 0.2948], ["N", "9b", 0.0763, 0.9237, 0.9304], ["N", "9b", 0.1561, 0.8439, 0.3381], ["N", "18c", 0.1856, 0.4692, 0.2292], ["H", "18c", 0.0257, 0.3508, 0.3121], ["S", "3a", 0, 0, 0.2904], ["S", "9b", 0.1862, 0.8138, 0.8251]], "relaxed_in": "r²SCAN+rVV10", "starting_structure": "a measured one from the Crystallography Open Database"}, "values": {"conductivity_W_per_m_K": null}, "ground_state": {"method": "r²SCAN+rVV10", "program": "dft", "energy_above_hull_meV_per_atom": 216, "magnetic_order": "none"}, "notes_on_the_results": {"notes": ["The conductivity isn't settled, since the calculation gives its phonons a mean width of 44.6% of their frequencies, counting none as over 100%, which is too wide for the method, whose limit is 8%. That width may be the method's error, since the crystal has stiff bonds, with phonons up to 3250 cm⁻¹, and where such bonds swing, as in a molecular ion, this method can overstate four-phonon scattering. Without four-phonon scattering, whose calculated rates are unsure once they are so high, the mean width would be 5.8%. The fitted force constants give no imaginary phonon.", "The solution itself came to 1.72 W/(m K), as a mean over directions. That and the figures below may be far off, and count as no values. In our tests, crystals that were too anharmonic mostly came out at 0.4 to 0.9 times their measured conductivities, but CuI at 4 times. The force constants were fitted to the forces in 48 randomly displaced supercells, with Born charges found by perturbation theory with r²SCAN.", "By direction, the solution came to 2.31 W/(m K) in the plane of a and b, and 0.56 along c.", "The heat capacity is 2.36 MJ/(m³ K). In displacements as large as classical thermal motion's, the cubic forces are 18% of the harmonic ones. The strongest bonds set that figure, which says little of a loosely held atom. Over all the modes, most of which carry little heat, the phonons' widths are on average 44.6% of their frequencies, and would be 5.8% without four-phonon scattering. Four-phonon collisions make 73% of the scattering of those that carry the heat.", "Half of the heat is carried by phonons below 56 cm⁻¹, and nine tenths below 299, in a spectrum that reaches 3250 and whose widest gap runs from 2170 to 3243. Half is carried by free paths of over 0.26 nm, in modes that hold 2.2% of the heat capacity. Half is carried by phonons that are faster than 1.6 km/s, and half by those that live longer than 0.21 ps. These medians follow whichever modes still carry the heat, so more scattering can raise them. Those figures are of the mean over directions. In the worst one, half of the heat is carried by modes that hold 0.30% of the heat capacity, and the carriers' velocities have a median component that way of 1.0 km/s, and their lifetimes a median of 0.38 ps. In the best, those are 1.4%, 1.2 km/s and 0.20 ps.", "By frequency, in steps of 50 cm⁻¹ from zero, the shares of the heat are 33, 23, 10, 5, 10, 9 and 6%, with 4% above 350. By branch, counted from the lowest at each wavevector, the first 6 carry 5, 6, 5, 10, 25 and 1%, and the other 99 together 47%.", "These are the 8 modes with the largest shares of the heat on this mesh of 135 wavevectors, each with its number of equivalent wavevectors, its frequency, speed and lifetime, and their joint share: branch 5 at q = (0, 0, 1/5), ×2, 27 cm⁻¹, 3.1 km/s, 1.6 ps, 11.1%; branch 5 at q = (1/3, 0, 0), ×6, 53 cm⁻¹, 4.3 km/s, 0.21 ps, 8.2%; branch 4 at q = (1/3, 0, 0), ×6, 34 cm⁻¹, 2.6 km/s, 0.51 ps, 4.3%; branch 5 at q = (0, 1/3, 1/5), ×6, 56 cm⁻¹, 3.5 km/s, 0.20 ps, 4.2%; branch 4 at q = (2/3, 0, 0), ×6, 53 cm⁻¹, 2.0 km/s, 0.30 ps, 1.7%; branch 3 at q = (1/3, 0, 0), ×6, 32 cm⁻¹, 2.4 km/s, 0.20 ps, 1.5%; branch 18 at q = (0, 2/3, 2/5), ×6, 130 cm⁻¹, 1.9 km/s, 0.33 ps, 1.5%; branch 4 at q = (1/3, 1/3, 0), ×6, 52 cm⁻¹, 1.7 km/s, 0.26 ps, 1.1%. The modes nearest Γ also stand for the longer waves that the mesh misses, so their shares, and those of the lowest frequencies, depend on the mesh. The four-phonon rates are sampled at random, so the lifetime and share of a mode that is scattered mostly that way can be far off.", "It would be 24% higher without four-phonon scattering, the same with one isotope of each element, and the same by relaxation times. Tunnelling between modes gives 98% of it, or 1.7 W/(m K), which is left out of the shares of the heat above. In grains of 100 nm, whose walls scatter every phonon, it is 1.72 W/(m K), or 100% as much. That includes 1.7 W/(m K) of tunnelling, which was calculated again with the walls' scattering added to the modes' widths. Of the heat in those grains, tunnelling aside, half is carried below 56 cm⁻¹ and nine tenths below 299, and the lowest three branches carry 16%. With tunnelling, the conductivity within such a grain is 2.31 W/(m K) along a, 2.31 along b and 0.56 along c. Tunnelling isn't calculated again for the mean values without four-phonon scattering and with one isotope of each element, but is held at 1.7 W/(m K).", "By the fitted force constants, the lowest optical mode at Γ is 16 cm⁻¹, moving the atoms mostly perpendicular to c, with 32% of its kinetic energy on Zn (23% on Zn1), 30% on N (22% on N1), 26% on S (26% on S2) and 12% on C; and the lowest mode of the waves that double the cell, at q = (1/2, 0, 1/2), is 10 cm⁻¹, moving the atoms mostly perpendicular to c, with 38% of its kinetic energy on Zn (31% on Zn1), 26% on S (24% on S2), 25% on N (23% on N1) and 11% on C. Under 40 cm⁻¹ the fit can be off by tens of cm⁻¹, and can hide a weak instability. A mode can be low because its atoms are heavy, so these shares needn't show which atom is held most loosely.", "At 600 K its phonons are strongly damped. Heat then also shifts their frequencies, which is left out, and can change the value by a third or more. The widths and the four-phonon share may be too high, and the conductivity too low, since the crystal has stiff bonds, with phonons up to 3250 cm⁻¹, and where such bonds swing, as in a molecular ion, this method can overstate four-phonon scattering. Hydrogen's zero-point motion is large, and its effect on the force constants is left out. In our test, r²SCAN gave LiH 1.5 times its measured conductivity, and NaH 3 times a pressed pellet's.", "In its harmonic spectrum, by frozen waves, a mode at Γ or on the zone's boundary is too soft, beside the calculation's noise, to be sure of its frequency or that it's real."]}, "run_times": {"this_property": ["Drawing of randomly displaced supercells: 4 s on 4 vCPUs (AMD EPYC).", "r²SCAN+rVV10 single point, 52 runs: from 7 s (105 atoms, 2 k-points) to 28 s (175 atoms, 4 k-points) on 16 vCPUs, summing to 13 min.", "r²SCAN DFPT permittivity and Born charges with their ground state (35 atoms, 3×3×3 k-mesh, further k-points of its own for the field's response): 29 s on 16 vCPUs (AMD EPYC).", "phono3py and FourPhonon, phonon Boltzmann transport with three-phonon scattering and randomly sampled four-phonon processes, after a fit of force constants to given forces (35 atoms, 135 three-phonon q-points): 5.8 min on 16 vCPUs (AMD EPYC).", "Together these used 5.2 vCPU-hours."]}}